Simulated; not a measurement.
{"formula": "Mo2SbS2", "space_group": "P2_1/m", "property": "Mössbauer parameters", "of": {"nucleus": "121Sb"}, "method": {"name": "r²SCAN", "program": "dft", "known_error": "In our tests its isomer shifts missed 16 measured ones by 0.5 mm/s on average, and its quadrupole couplings missed 83 measured ones of various elements, three of them Sb's, by 10% in the median."}, "notes": ["The parameters are for atoms at rest. The coupling is eQVzz, for a tabulated quadrupole moment Q of −543 mb (Stone, IAEA, INDC(NDS)-0833, 2021).", "The isomer shift is against InSb, from the density at the nucleus by a straight line that is fitted to measured shifts. In our tests that line put InSb itself at +0.47 mm/s, and not at zero. How well it ranks similar crystals hasn't been tested.", "Spin–orbit coupling is left out, which can move the gradients at and beside Sb. In our tests it moved some heavy elements' by next to nothing, and Bi's in Bi₂Se₃ by over half."], "structure": {"cell": {"a": 6.556, "b": 3.203, "c": 9.499, "beta": 105.71}, "sites": [["Mo", "2e", 0.1031, 0.25, 0.1128], ["Mo", "2e", 0.3397, 0.25, 0.5208], ["Sb", "2e", 0.0016, 0.25, 0.6612], ["S", "2e", 0.4724, 0.25, 0.3114], ["S", "2e", 0.7355, 0.25, 0.0053]], "relaxed_in": "r²SCAN", "starting_structure": "a measured one from the Crystallography Open Database"}, "values": {"sites": {"Sb": {"isomer_shift_mm_per_s": -0.01, "quadrupole_coupling_mm_per_s": -14.86, "Vzz_1e21_V_per_m2": 33.9, "asymmetry": 0.32, "Vzz_axis": "along b (towards a neighbouring Sb)"}}}, "ground_state": {"method": "r²SCAN", "program": "dft", "energy_above_hull_meV_per_atom": 0, "magnetic_order": "none"}, "notes_on_the_results": {"notes": ["By Löwdin's projections, Sb's valence shell holds 1.63 s and 3.40 p electrons, of which the p orbital along the axis of Vzz holds 0.92 electrons, and the two across it 1.24 each on average. These counts move charge from anions to cations, so they compare only between sites with like neighbours, and to about 0.03 electron. They can explain a change of tens of percent in a gradient, but no smaller one. In a few test crystals an s electron was worth about −19 mm/s of shift, and a p electron +1."]}, "run_times": {"this_property": ["r²SCAN single point with electric field gradients, 2 runs (10 atoms): 9 s (968 k-points) and 44 s (2,100 k-points) on 16 vCPUs.", "r²SCAN single point (10 atoms, 480 k-points): 18 s on 16 vCPUs (Intel Xeon).", "Together these used 19 vCPU-minutes."]}}